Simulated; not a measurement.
{"formula": "Sr3AlSi3", "space_group": "C2/m", "property": "plasma frequency and Fermi velocity", "method": {"name": "r²SCAN", "program": "The DFT code and BoltzTraP2 26.3.1", "known_error": "In our tests on 28 metals, its plasma frequencies missed the measured ones by 13% in the median and were mostly too high, most of all in the magnets Fe and FeSn, at 1.7 and 2.6 times the measured."}, "notes": ["BoltzTraP2 interpolated the bands from 482 irreducible k-points. The sums over the Fermi surface are at 300 K, without spin–orbit coupling. The plasma frequency is Drude's, unscreened. All electrons are taken to have one mean free path λ, which isn't calculated. Correlations that make electrons heavier are left out."], "caution": "Some of these results are doubtful; see the notes after them.", "structure": {"cell": {"a": 11.766, "b": 4.626, "c": 14.385, "beta": 110.37}, "sites": [["Sr", "4i", 0.0198, 0, 0.3842], ["Sr", "4i", 0.1056, 0, 0.9233], ["Sr", "4i", 0.2345, 0, 0.2249], ["Al", "4i", 0.2773, 0, 0.6046], ["Si", "4i", 0.3288, 0, 0.4483], ["Si", "4i", 0.4073, 0, 0.9247], ["Si", "4i", 0.4638, 0, 0.774]], "relaxed_in": "r²SCAN", "starting_structure": "a calculated one from the Alexandria database"}, "values": {"plasma_frequency_eV": 1.43, "rms_fermi_velocity_1e5_m_per_s": 2.93, "resistivity_times_mean_free_path_1e-16_ohm_m2": 74.3, "lowest_plasma_frequency_eV": 1.13, "highest_plasma_frequency_eV": 1.8, "resistivity_times_mean_free_path_along_best_axis_1e-16_ohm_m2": 48.4, "resistivity_times_mean_free_path_along_worst_axis_1e-16_ohm_m2": 106}, "ground_state": {"method": "r²SCAN", "program": "dft", "energy_above_hull_meV_per_atom": 47, "magnetic_order": "none"}, "notes_on_the_results": {"notes": ["The plasma frequency is 1.80 eV along b, 1.28 normal to the ab plane and 1.13 along a, with a root mean square of 1.43. On their own k-mesh, these sums have 0.24 states per eV and atom at the Fermi level.", "The resistivity times λ is 48.4 × 10⁻¹⁶ Ω m² along b, 97.6 along [101] and 106 at 11° from [10−1], with a harmonic mean of 74.3.", "In this method it has few carriers, whose number rests on a slight overlap of the bands, so these figures are only rough."]}, "run_times": {"this_property": ["r²SCAN single point with band energies, 5 runs (14 atoms, 144 k-points): from 10 s (bands at 64 k-points) to 44 s (bands at 320 k-points) on 16 vCPUs (AMD EPYC), summing to 2.0 min.", "BoltzTraP2, band interpolation and Boltzmann transport, 3 runs (14 atoms, 5 bands): from 2 s (64 irreducible k-points) to 3 s (482 irreducible k-points) on 4 vCPUs (AMD EPYC), summing to 7 s.", "Together these used 32 vCPU-minutes."]}}